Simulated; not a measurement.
{"formula": "Tl2PO3", "space_group": "Pbca", "property": "spin–orbit splittings at the band edges", "method": {"name": "r²SCAN with spin–orbit coupling", "program": "dft", "known_error": "In our tests on 11 semiconductors with no atom heavier than tellurium, r²SCAN's split-off energies were typically 5% under the measured ones (in Carrier and Wei, arXiv:cond-mat/0403409), while its gaps are usually too narrow, and its spin splittings have had only one test against measurement (Sakano et al., arXiv:1205.3005)."}, "notes": ["The bands, and so the gap, were made self-consistent with spin–orbit coupling, with no atom moved.", "The crystal has an inversion, which with time reversal keeps every level twofold, so no band's spins are split.", "Coordinates of k are in the reciprocal axes of the conventional cell.", "The remaining notes are on the crystal's structure and ground state.", "The gap in r²SCAN is typically 20 to 30% too narrow, by our tests.", "With spin–orbit coupling a gap in r²SCAN is usually too narrow, so it needn't be nearer the real one than the gap without."], "caution": "The crystal's structure or ground state is in some doubt; see the notes after the results.", "values": {"r²SCAN_gap_without_the_coupling_eV": 2.93, "r²SCAN_gap_with_the_coupling_eV": 2.78, "valence_top_at": "near k = (0, 0.33, 0)", "conduction_bottom_at": "near k = (0.25, 0, 0)", "valence_spin_splitting_meV": 0, "valence_spin_splitting_coefficient_α_eV_Å": 0, "conduction_spin_splitting_meV": 0, "conduction_spin_splitting_coefficient_α_eV_Å": 0}, "structure": {"cell": {"a": 5.424, "b": 13.197, "c": 12.608}, "sites": [["Tl", "8c", -0.0006, 0.0753, 0.1501], ["Tl", "8c", 0.061, 0.2177, 0.8593], ["P", "8c", 0.0232, 0.0643, 0.5548], ["O", "8c", 0.0905, 0.5336, 0.839], ["O", "8c", 0.1068, 0.6572, 0.9928], ["O", "8c", 0.1937, 0.5789, 0.5598]], "relaxed_in": "r²SCAN", "starting_structure": "a calculated one from the Materials Project"}, "ground_state": {"method": "r²SCAN", "program": "dft", "energy_above_hull_meV_per_atom": 35, "magnetic_order": "none"}, "notes_on_the_results": {"notes": ["Without the coupling, neither edge is a threefold level that lies clear of the other bands, so no split-off energy is given.", "The remaining notes are on the crystal's structure and ground state.", "The ground state's band edges weren't searched for again with spin–orbit coupling, so its gap with that may be too wide."]}, "run_times": {"this_property": ["r²SCAN+SOC single point with band energies (48 atoms, 12 k-points, with a search for the band edges over many further k-points): 68 s on 16 vCPUs (AMD EPYC)."]}}